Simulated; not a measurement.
{"formula": "Fr2CoO3", "space_group": "Cmcm", "property": "altermagnetism and spin splitting", "method": {"name": "r²SCAN+U (U = 2.3 eV on Co)", "program": "dft", "known_error": "Its classing of a given order agreed with a second analysis for all 137 antiferromagnets in our tests, so it is as sure as the calculated order and structure."}, "notes": ["The values leave out spin–orbit coupling.", "The remaining notes are on the crystal's structure and ground state.", "Nearly all the compounds of Fr from which the hull is built are copies of like elements' compounds, so a missing competing phase is likelier than usual.", "In our tests on oxides, the gap in r²SCAN with a U missed measured ones by 0.5 eV on average, and was about as often too wide as too narrow.", "r²SCAN+U can choose the wrong magnetic order, or give one to a crystal that really has none."], "caution": "The crystal's structure or ground state is in some doubt; see the notes after the results.", "structure": {"cell": {"a": 13.449, "b": 6.942, "c": 6.067}, "sites": [["Fr", "8g", 0.1519, 0.2824, 0.25], ["Co", "4c", 0, 0.8477, 0.25], ["O", "4a", 0, 0, 0], ["O", "8g", 0.1105, 0.7144, 0.25]], "relaxed_in": "r²SCAN+U (U = 2.3 eV on Co)", "starting_structure": "a guess, made by putting other elements into another crystal's structure, with its cell estimated from like compounds, by learned potentials and a fit to DFT's volumes"}, "values": {"is_altermagnet": false, "largest_spin_moment_within_a_sphere_μB": 2.84}, "ground_state": {"method": "r²SCAN+U", "program": "dft", "energy_above_hull_meV_per_atom": 17, "magnetic_order": "antiferromagnetic"}, "notes_on_the_results": {"notes": ["In the calculated order, spins are opposed in all of the Co–Co pairs at 3.70 Å. The real crystal's pattern can be another.", "It isn't an altermagnet, since a translation takes one spin's atoms to the other's, which makes the two spins' bands the same at every k-point. None of the orders that were searched is one.", "The remaining notes are on the crystal's structure and ground state.", "The crystal lies 17 meV per atom above another structure of this formula, one built by analogy with a form of Cs₂CoO₃, in space group Cmce."]}}